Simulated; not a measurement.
{"formula": "CaTi2O5", "space_group": "C2", "property": "large polarons", "method": {"name": "r²SCAN, by Fröhlich's model and Feynman's solution of it, from the band masses, the Born charges and the vibrations at Γ", "program": "dft", "known_error": "In our tests on six simple semiconductors and halides, the electrons' coupling lay within 20% of the value that follows from measurements in five (listed by Devreese, arXiv:cond-mat/0004497) and was half of it in CuCl (whose measured phonon we took from memory), and holes, edges of d or f bands and compounds of Pb, Bi or Po weren't tested."}, "notes": ["Masses are in electron masses, at the polar phonons' energy from each band edge, and α is the Fröhlich coupling. The model leaves out short-range forces, which can trap a carrier whatever its α.", "Here k is in the reciprocal vectors of the cell that is given.", "The remaining notes are on the crystal's structure and ground state.", "The gap in r²SCAN is typically 20 to 30% too narrow, by our tests."], "caution": "Some of these results are doubtful; see the notes after them.", "structure": {"cell": {"a": 16.836, "b": 3.795, "c": 9.074, "beta": 100.66}, "sites": [["Ca", "2a", 0, 0, 0], ["Ca", "4c", 0.1613, 0.9964, 0.5229], ["Ti", "4c", 0.0404, 0.5142, 0.7061], ["Ti", "4c", 0.1551, 0.494, 0.1916], ["Ti", "4c", 0.2075, 0.4923, 0.8706], ["O", "2b", 0, 0.494, 0.5], ["O", "4c", 0.0448, 0.993, 0.7195], ["O", "4c", 0.0447, 0.4928, 0.1776], ["O", "4c", 0.1135, 0.4931, 0.9359], ["O", "4c", 0.1568, 0.4947, 0.6751], ["O", "4c", 0.1696, 0.9937, 0.1654], ["O", "4c", 0.1956, 0.4951, 0.3889], ["O", "4c", 0.2376, 0.993, 0.8936]], "relaxed_in": "r²SCAN", "starting_structure": "a guess, made by putting other elements into another crystal's structure, and relaxing or resizing it with learned potentials"}, "values": {"electron_frohlich_coupling": null, "electron_polaron_binding_meV": null, "electron_polaron_mass_m_e": null, "hole_frohlich_coupling": null, "hole_polaron_binding_meV": null, "hole_polaron_mass_m_e": null, "mean_longitudinal_polar_phonon_meV": null}, "ground_state": {"method": "r²SCAN", "program": "dft", "energy_above_hull_meV_per_atom": 44, "magnetic_order": "none"}, "notes_on_the_results": {"notes": ["A vibration at Γ is imaginary, at 82i cm⁻¹, so the crystal would distort. That vibration's kinetic energy is 72% Ca, 17% O and 12% Ti.", "ε∞ is 4.88. What follows is for the undistorted crystal, and leaves out any vibration that stays imaginary with the long wave's own field. By the others, 1/ε∞ − 1/ε₀, as a mean over directions, is 0.182. The longitudinal polar modes that screen most lie between 35 and 109 meV. One mean stands for them only roughly. Of all this, only ε∞ counts as a value.", "Electrons, at the zone-boundary point k = (1, 0, −0.5): the conductivity mass is 1.2, and α uses ⟨√m⟩² = 1.3. Summed over the polar modes, α is 2.96, and with a mean phonon of 74 meV the length √(ħ/2mω) is 6.3 Å. The polaron is bound by 228 meV, and its mass is 2.4. By direction and band, the masses run from about 0.68 to 3.1 or more, so one mass stands for them only roughly. None of these numbers for the electrons counts as a value, since the crystal would distort.", "Holes, at the zone-boundary point k = (0.5, 0.5, −0.5): their bands are flat in some direction, so they have no mass, and the model doesn't apply.", "The remaining notes are on the crystal's structure and ground state.", "The crystal lies 44 meV per atom above another structure of this formula, one built by analogy with a form of CaGe₂O₅, in space group Pbam."]}, "run_times": {"this_property": ["r²SCAN DFPT Γ-point phonons, permittivity and Born charges with their ground state (24 atoms, 36 k-points, further k-points of its own for the field's response): 81 s on 16 vCPUs (AMD EPYC).", "r²SCAN single point with band energies, 2 runs (24 atoms, 36 k-points): 20 s (bands at 105 k-points) and 46 s (bands at 189 k-points) on 16 vCPUs (AMD EPYC).", "Together these used 39 vCPU-minutes."]}}